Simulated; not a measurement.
{"formula": "Pu(HF2)F2", "space_group": "Cmcm", "property": "effective masses", "method": {"name": "r²SCAN without spin–orbit coupling or phonons, as the bare bands' conductivity masses, averaged over each edge's carriers at 300 K", "program": "The DFT code and BoltzTraP2 26.3.1"}, "notes": ["A carrier's mass is the harmonic mean over directions.", "The distance to the next band is the least at one k-point, among the states within 0.1 eV of the edge.", "The moments are held in their order, which a real crystal may have lost at 300 K. Another order, even of nearly the same energy, can halve or double a heavy mass.", "Values are capped at 50 mₑ. A heavier mass is only rough, and the interpolation's noise can make it far too light.", "In reality an actinide's 5f bands are much changed by spin–orbit coupling and by correlation, which are left out, so the figures for any edge that is made of them are only a rough guide.", "Coordinates of k are in the reciprocal axes of the conventional cell.", "The remaining notes are on the crystal's structure and ground state.", "A partly filled 5f shell has several states in r²SCAN, and a calculation can end in one that is up to 0.1 eV per atom above the lowest, with another gap and another ranking of the magnetic orders.", "r²SCAN puts the filled 5f levels of plutonium too high and the empty ones too low, so the real gap may be much wider than r²SCAN's, as it was by 1.5 to 2 eV in our tests of three dioxides.", "r²SCAN can choose the wrong magnetic order, or give one to a crystal that really has none."], "caution": "Some of these results are doubtful; see the notes after them.", "structure": {"cell": {"a": 3.835, "b": 12.62, "c": 6.905}, "sites": [["Pu", "4c", 0, 0.2179, 0.25], ["H", "4c", 0, 0.9483, 0.25], ["F", "4c", 0, 0.0367, 0.25], ["F", "4c", 0, 0.8572, 0.25], ["F", "8f", 0, 0.318, 0.5533]], "relaxed_in": "r²SCAN", "starting_structure": "a calculated one from the Alexandria database"}, "values": {"electron_mass_mₑ": "over 50", "electron_masses_by_direction_mₑ": {"along a": 30, "along b": "over 50", "along c": "over 50"}, "electron_density_of_states_mass_mₑ": 33, "effective_density_of_conduction_states_at_300_K_per_cm3": 4.8e+21, "conduction_bottom_at": "zone-boundary point k = (0.5, 0.5, 0.5)", "distance_to_the_next_conduction_band_of_its_spin_eV": 0.12, "hole_mass_mₑ": "over 50", "hole_masses_by_direction_mₑ": {"along a": 32, "along c": 47, "along b": "over 50"}, "hole_density_of_states_mass_mₑ": 26, "effective_density_of_valence_states_at_300_K_per_cm3": 3.4e+21, "valence_top_at": "zone-boundary point k = (0.5, 0.5, 0.5)", "distance_to_the_next_valence_band_of_its_spin_eV": 0.27}, "ground_state": {"method": "r²SCAN", "program": "dft", "energy_above_hull_meV_per_atom": 54, "magnetic_order": "antiferromagnetic"}, "notes_on_the_results": {"notes": ["Electrons, whose edge lies at the zone-boundary point k = (0.5, 0.5, 0.5): 30.5 mₑ along a, 490 along b and 7800 along c, with a harmonic mean of 86. Their density-of-states mass, with all bands and valleys, is 33.4 mₑ. At the edge's own wavevector, the next band of its spin lies 0.12 eV higher. Among the states within 0.1 eV of the edge, that vertical distance is no smaller.", "Holes, whose edge lies at the zone-boundary point k = (0.5, 0.5, 0.5): 32.4 mₑ along a, 47.4 along c and 320 along b, with a harmonic mean of 54. Their density-of-states mass, with all bands and valleys, is 26.4 mₑ. At the edge's own wavevector, the next band of its spin lies 0.44 eV lower. Among the states within 0.1 eV of the edge, that vertical distance falls to about 0.27 eV.", "The gap of these bands, 0.74 eV, is well under HSE06's, 3.54, so their edges may be other states than the real ones, or have other shapes.", "The remaining notes are on the crystal's structure and ground state.", "The crystal's relaxation began in space group P2_1/m with 12 atoms in the primitive cell, and ended within 0.03 Å of the higher symmetry of space group Cmcm.", "The ground state's moments on plutonium are the spins alone, without the orbital moments that spin–orbit coupling brings. The real moments on plutonium, and their order, may be quite different, or they may vanish."], "on_the_method": {"known_error": "We have no test on magnets or on bands as narrow as its electrons' and holes', whose masses depend strongly on the functional, and whose real carriers often hop as small polarons."}}, "run_times": {"this_property": ["r²SCAN single point with band energies, 5 runs (12 atoms, 240 k-points, spin-polarised): from 53 s (bands at 28 k-points) to 1.7 min (bands at 320 k-points) on 16 vCPUs (Intel Xeon), summing to 5.9 min.", "BoltzTraP2, band interpolation and Boltzmann transport (12 atoms, 8 bands, 103 irreducible k-points): 4 s on 4 vCPUs (AMD EPYC).", "Together these used 94 vCPU-minutes."]}}